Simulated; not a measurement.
{"conductor": "TaN (WC type)", "space_group": "P-6m2 (187)", "shape": "a free-standing (0001) film with both faces ending in Ta", "atoms_in_the_bare_cut's_repeat": "Ta5N4", "cover_on_the_upper_face": "N", "nominal_thickness_nm_at_r²SCAN's_lattice": 1.3, "series": ["The (0001) films of TaN (WC type) with both faces ending in Ta, with N on the upper face", "Covers on the 1.30 nm (0001) film of TaN (WC type) with both faces ending in Ta"], "about": "The ballistic conductance counts the channels that are open along the current, with the atoms at rest. It's the most that this perfect periodic structure could pass, with ideal contacts, and isn't a resistivity: a real line conducts far less once it's longer than a mean free path, and roughness can scatter its surface's states most.", "method": "Plane-wave PAW DFT in VASP, in r²SCAN, PBEsol, RPBE and PBEsol+SOC, at 450 eV, with the datasets N and Ta_pv, about 13 Å of vacuum and no dipole correction. The structure is r²SCAN's, and in PBEsol and RPBE it's scaled evenly to that method's own bulk volume, without being relaxed again. PBEsol+SOC adds spin–orbit coupling to PBEsol's converged potential, without further self-consistency. The self-consistent run, which gives the work function, has a Gaussian smearing of 0.06 eV, and k-points that span 60 Å or more. In its fixed potential we took the bands and their slopes at 240 k-points in r²SCAN. Our own script then continued each level linearly across its cell of that mesh, found the chemical potential at 300 K, and averaged the number of open channels over the electrons' energies. The bulk's values are calculated likewise, along the same direction. The nominal thickness is that of a layer that holds the conductor's atoms at the bulk's mean volume for an atom. The adsorption energy is over the bare film and half of a molecule of N2, at 0 K and with no zero-point energy, so a negative one binds. 1 fΩ m² is 10⁻¹⁵ Ω m², and one quantum is 77.5 µS.", "structure_found_by": "It's a flat cut through the crystal. It keeps r²SCAN's bulk lattice along its plane, in the shortest repeat. PBEsol relaxed all its atoms, both as cut and from a shaken start with no symmetry. The shaken one ended no lower, to within 5 meV, so r²SCAN then relaxed the other. Longer repeats and other packings weren't searched, so it needn't be the lowest form, and a real film might reconstruct or break up. One N atom in each 2 of those repeats was then set on the upper face at 6 places in turn, and the whole film was shaken and relaxed in PBEsol. Those ended up to 0.14 eV apart, and r²SCAN relaxed the lowest, in any symmetry that it nearly had and that cost it no energy. It did the same for the next that was over 0.02 eV higher, and this is the lower of the two. Other coverages, other orders and starts beneath the face weren't tried. The cover has one atom in every 2 repeats of the bare film, or 6.7 per nm². It's perfectly ordered, so it changes the bands but scatters nothing. Its atoms lie 2.9 Å apart, in rows that are 5.1 Å apart and run at 60° to [11-20] and 30° to [1-100]. r²SCAN's relaxation has 0.1 eV of smearing, and k-points that span 40 Å or more. With those it also tried a start with parallel moments and one with mixed signs. Moments lowered it, but were all under 0.1 μB once it had relaxed again, so the final runs start with no spin. r²SCAN was also searched again with its final run's settings, from parallel and mixed moments, and the lowest settled state is taken if it's over 3 meV lower, in that method alone and with no further relaxation. Another magnetic order may be lower still. The bare film, with which it's compared, is magnetic.", "tests": "Our sums gave free electrons' exact conductance within 1% in one, two and three dimensions, but they can miscount at a node or a small gap, usually upwards, unless the mesh there is very fine. Several metals' bulk conductances are within about 1% of those that a second code, our DFT code, gave by another method, and CoSi's and CuAl2's within 3%. A finer mesh moved most tested bulks' by at most about 1%. In seven films, of Cu, Ru, Mo, NiAl, MoP, CoSi and NbAs, a cutoff of 600 eV, 5 Å more vacuum, denser k-points or a finer mesh for the bands moved r²SCAN's conductance by at most 1.1%, its excess energy by 0.4% and its work function by 0.03 eV (0.7%). ", "lab_check": "The conductance hasn't been checked against measurements. The work functions missed our check, on 24 clean faces of ten elements, in films of 1.5 nm or more, against Derry, Kern and Worth's recommended values (as arXiv:1902.07811 quotes them). On average r²SCAN's were 0.28 eV (5.9%) off, PBEsol's 0.20 eV (4.2%) and RPBE's 0.41 eV (8.7%), mostly too low, where our mark was 5%. Their changes between faces were 38 to 43% off, against a mark of 35%, though about 89% had the right sign.", "doubts": ["Some of these results are doubtful; see the notes after them."], "results": {"r²SCAN": {"ballistic_conductance_along": {"[11-20]": {"in_quanta_of_2e2_over_h_per_nm_of_width": 6.82, "per_area_of_the_cross_section_per_fOhm_m2": 0.407, "the_bulk's_per_fOhm_m2": 0.0358, "over_the_bulk's": 11.4, "over_the_bare_film's": 1.06, "quanta_with_the_chemical_potential_shifted_by_eV": {"-0.2": 7.88, "-0.1": 7.23, "+0.1": 6.12, "+0.2": 5.81}, "percent_in_the_up_spin": 38, "conductivity_over_the_bulk's_if_all_states_had_one_lifetime": 10.2}, "[1-100]": {"in_quanta_of_2e2_over_h_per_nm_of_width": 6.21, "per_area_of_the_cross_section_per_fOhm_m2": 0.37, "the_bulk's_per_fOhm_m2": 0.0358, "over_the_bulk's": 10.3, "over_the_bare_film's": 0.991, "quanta_with_the_chemical_potential_shifted_by_eV": {"-0.2": 7.56, "-0.1": 6.71, "+0.1": 5.55, "+0.2": 5.22}, "percent_in_the_up_spin": 37, "conductivity_over_the_bulk's_if_all_states_had_one_lifetime": 8.98}}, "density_of_states_at_the_chemical_potential_per_eV_and_atom_of_the_conductor": 0.274, "the_bulk's_density_of_states": 0.0277, "mean_of_the_two_faces'_work_functions_eV": 5.38, "adsorption_energy_eV_per_atom": -2.59, "moments_in_the_atoms'_spheres_muB": {"least": 0.0, "most": 0.18, "sum": 0.36}, "another_state_of_the_spins": {"from": "the relaxation's own state, so the values above are from larger starting moments", "the_cell's_energy_over_the_state_above_eV": 0.005, "moments_muB": "none", "conductance_per_area_per_fOhm_m2": {"[11-20]": 0.442, "[1-100]": 0.409}}}, "PBEsol": {"lengths_scaled_by": 0.9952, "ballistic_conductance_along": {"[11-20]": {"in_quanta_of_2e2_over_h_per_nm_of_width": 7.93, "per_area_of_the_cross_section_per_fOhm_m2": 0.475, "the_bulk's_per_fOhm_m2": 0.0464, "over_the_bulk's": 10.2, "over_the_bare_film's": 0.922, "quanta_with_the_chemical_potential_shifted_by_eV": {"-0.2": 9.21, "-0.1": 8.83, "+0.1": 7.04, "+0.2": 6.69}, "conductivity_over_the_bulk's_if_all_states_had_one_lifetime": 9.39}, "[1-100]": {"in_quanta_of_2e2_over_h_per_nm_of_width": 7.32, "per_area_of_the_cross_section_per_fOhm_m2": 0.439, "the_bulk's_per_fOhm_m2": 0.0464, "over_the_bulk's": 9.46, "over_the_bare_film's": 0.856, "quanta_with_the_chemical_potential_shifted_by_eV": {"-0.2": 8.52, "-0.1": 8.07, "+0.1": 6.5, "+0.2": 6.15}, "conductivity_over_the_bulk's_if_all_states_had_one_lifetime": 8.27}}, "density_of_states_at_the_chemical_potential_per_eV_and_atom_of_the_conductor": 0.294, "the_bulk's_density_of_states": 0.0345, "mean_of_the_two_faces'_work_functions_eV": 5.4, "adsorption_energy_eV_per_atom": -2.52}, "RPBE": {"lengths_scaled_by": 1.0087, "ballistic_conductance_along": {"[11-20]": {"in_quanta_of_2e2_over_h_per_nm_of_width": 7.49, "per_area_of_the_cross_section_per_fOhm_m2": 0.443, "the_bulk's_per_fOhm_m2": 0.0413, "over_the_bulk's": 10.7, "over_the_bare_film's": 0.871, "quanta_with_the_chemical_potential_shifted_by_eV": {"-0.2": 8.75, "-0.1": 8.56, "+0.1": 6.8, "+0.2": 6.29}, "conductivity_over_the_bulk's_if_all_states_had_one_lifetime": 9.49}, "[1-100]": {"in_quanta_of_2e2_over_h_per_nm_of_width": 6.93, "per_area_of_the_cross_section_per_fOhm_m2": 0.41, "the_bulk's_per_fOhm_m2": 0.0413, "over_the_bulk's": 9.91, "over_the_bare_film's": 0.81, "quanta_with_the_chemical_potential_shifted_by_eV": {"-0.2": 8.31, "-0.1": 7.94, "+0.1": 6.28, "+0.2": 5.78}, "conductivity_over_the_bulk's_if_all_states_had_one_lifetime": 8.43}}, "density_of_states_at_the_chemical_potential_per_eV_and_atom_of_the_conductor": 0.309, "the_bulk's_density_of_states": 0.034, "mean_of_the_two_faces'_work_functions_eV": 5.18, "adsorption_energy_eV_per_atom": -2.06}, "PBEsol+SOC": {"lengths_scaled_by": 0.9952, "ballistic_conductance_along": {"[11-20]": {"in_quanta_of_2e2_over_h_per_nm_of_width": 7.6, "per_area_of_the_cross_section_per_fOhm_m2": 0.456, "the_bulk's_per_fOhm_m2": 0.019, "over_the_bulk's": 24.0, "over_the_bare_film's": 0.928, "quanta_with_the_chemical_potential_shifted_by_eV": {"-0.2": 9.01, "-0.1": 8.33, "+0.1": 6.77, "+0.2": 6.51}, "conductivity_over_the_bulk's_if_all_states_had_one_lifetime": 23.0}, "[1-100]": {"in_quanta_of_2e2_over_h_per_nm_of_width": 6.95, "per_area_of_the_cross_section_per_fOhm_m2": 0.417, "the_bulk's_per_fOhm_m2": 0.019, "over_the_bulk's": 22.0, "over_the_bare_film's": 0.859, "quanta_with_the_chemical_potential_shifted_by_eV": {"-0.2": 8.35, "-0.1": 7.63, "+0.1": 6.2, "+0.2": 6.0}, "conductivity_over_the_bulk's_if_all_states_had_one_lifetime": 20.0}}, "density_of_states_at_the_chemical_potential_per_eV_and_atom_of_the_conductor": 0.305, "the_bulk's_density_of_states": 0.0251}}, "agreement_on_the_conductance_per_area": {"[11-20]": {"range_across_methods_as_percent_of_their_mean": 15, "it_is": "above the bulk's in every method"}, "[1-100]": {"range_across_methods_as_percent_of_their_mean": 17, "it_is": "above the bulk's in every method"}}, "inside_the_film": {"about": "In r²SCAN. The shares of the conductance along [11-20] weigh each state by its projections on the atoms' spheres, which favour d orbitals.", "layers": 9, "spacings_of_the_top_layers_in_the_bulk_and_here_A": [[1.443, 1.526], [1.443, 1.408], [1.443, 1.452]], "the_cover": {"atoms_per_nm2": 6.7, "height_over_the_conductor's_highest_atom_A": 1.04, "bonds_within_1.25_times_its_shortest_A": {"Ta": [1.94, 2.04, 2.04]}, "percent_of_the_conductance": 6.0}, "percent_of_the_conductance_by_layer_from_the_top": [["Ta2", 27.6], ["N2", 1.6], ["Ta2", 4.6], ["N2", 0.4], ["Ta2", 3.4], ["N2", 0.3], ["Ta2", 5.2], ["N2", 2.0], ["Ta2", 48.8]]}, "structure_in_r²SCAN": {"repeat_A": [[4.4058, 2.5437, 0.0], [-1.4686, 2.5437, 0.0]], "currents'_directions": {"[11-20]": [1.0, 0.0, 0.0], "[1-100]": [0.0, -1.0, 0.0]}, "atoms_A": [["Ta", -0.009, 0.001, 7.469], ["N", 2.928, 1.697, 8.94], ["Ta", -0.009, 0.001, 10.354], ["N", 2.928, 1.697, 11.803], ["Ta", -0.01, 0.001, 13.25], ["N", 2.926, 1.696, 14.691], ["Ta", -0.008, 0.001, 16.14], ["N", 2.926, 1.695, 17.543], ["Ta", -0.016, -0.003, 19.027], ["Ta", 1.46, 2.545, 7.469], ["N", 4.397, 4.241, 8.94], ["Ta", 1.46, 2.545, 10.354], ["N", 4.397, 4.241, 11.803], ["Ta", 1.459, 2.544, 13.251], ["N", 4.397, 4.241, 14.687], ["Ta", 1.456, 2.542, 16.143], ["N", 4.389, 4.236, 17.557], ["Ta", 1.467, 2.549, 19.124], ["N", 3.032, 1.757, 20.168]]}, "notes_on_the_results": {"doubts": ["It has moments in r²SCAN, unlike the bulk in these runs. r²SCAN tends to overestimate a metal's moments, so they may be too large or spurious.", "Only r²SCAN's values are of a state with spin, as the other methods' final runs have none, which is part of their spread.", "In r²SCAN two starts ended in different states of the spins. ", "Of the bare film. The methods differ by over half on the largest moment, which is part of their spread."]}, "run_times": ["r²SCAN relaxation of a bulk crystal, in VASP, 4 runs (1 to 2 atoms): 11 to 44 s each on 16 vCPUs (AMD EPYC, Intel Xeon).", "r²SCAN bands of a bulk crystal, in VASP (2 atoms): 494 s on 16 vCPUs (AMD EPYC).", "PBEsol relaxation of a bulk crystal, in VASP, 4 runs (1 to 2 atoms): 5 to 15 s each on 16 vCPUs (AMD EPYC, Intel Xeon).", "PBEsol bands of a bulk crystal, in VASP (2 atoms): 133 s on 16 vCPUs (Intel Xeon).", "RPBE relaxation of a bulk crystal, in VASP, 4 runs (1 to 2 atoms): 8 to 30 s each on 16 vCPUs (AMD EPYC).", "RPBE bands of a bulk crystal, in VASP (2 atoms): 160 s on 16 vCPUs (AMD EPYC).", "PBEsol bands with spin–orbit coupling of a bulk crystal, in VASP (2 atoms): 772 s on 16 vCPUs (AMD EPYC).", "PBEsol relaxation of a film, in VASP, 10 runs (9 to 19 atoms): 91 to 3,855 s each on 16 vCPUs (AMD EPYC, Intel Xeon).", "r²SCAN relaxation of a film, in VASP, 6 runs (9 to 19 atoms): 211 to 2,555 s each on 16 vCPUs (AMD EPYC, Intel Xeon).", "r²SCAN single point of a film, in VASP, 15 runs (9 to 19 atoms): 148 to 6,367 s each on 16 vCPUs (AMD EPYC, Intel Xeon).", "r²SCAN bands of a film, in VASP, 4 runs (9 to 19 atoms): 982 to 12,496 s each on 16 vCPUs (AMD EPYC, Intel Xeon).", "r²SCAN single point of a bulk crystal, in VASP, 2 runs (1 to 2 atoms): 32 to 65 s each on 16 vCPUs (Intel Xeon).", "PBEsol bands of a film, in VASP, 2 runs (9 to 19 atoms): 888 to 1,630 s each on 16 vCPUs (AMD EPYC).", "PBEsol single point of a film, in VASP, 3 runs (9 atoms): 133 to 416 s each on 16 vCPUs (AMD EPYC, Intel Xeon).", "PBEsol single point of a bulk crystal, in VASP, 2 runs (1 to 2 atoms): 11 to 13 s each on 16 vCPUs (AMD EPYC).", "RPBE bands of a film, in VASP, 2 runs (9 to 19 atoms): 416 to 2,315 s each on 16 vCPUs (AMD EPYC).", "RPBE single point of a film, in VASP, 3 runs (9 atoms): 296 to 435 s each on 16 vCPUs (AMD EPYC).", "RPBE single point of a bulk crystal, in VASP, 2 runs (1 to 2 atoms): 8 to 24 s each on 16 vCPUs (AMD EPYC).", "PBEsol bands with spin–orbit coupling of a film, in VASP, 2 runs (9 to 19 atoms): 686 to 5,512 s each on 16 vCPUs (AMD EPYC, Intel Xeon).", "PBEsol relaxation of a film, in VASP, which ended unfinished (19 atoms): 4,392 s on 16 vCPUs (AMD EPYC).", "r²SCAN relaxation of a molecule, in VASP, 2 runs (2 atoms): 21 to 35 s each on 16 vCPUs (AMD EPYC).", "r²SCAN single point of a molecule, in VASP (2 atoms): 20 s on 16 vCPUs (AMD EPYC).", "PBEsol relaxation of a molecule, in VASP, 2 runs (2 atoms): 8 to 25 s each on 16 vCPUs (AMD EPYC, Intel Xeon).", "PBEsol single point of a molecule, in VASP (2 atoms): 11 s on 16 vCPUs (AMD EPYC).", "RPBE relaxation of a molecule, in VASP, 2 runs (2 atoms): 7 to 18 s each on 16 vCPUs (AMD EPYC, Intel Xeon).", "RPBE single point of a molecule, in VASP (2 atoms): 19 s on 16 vCPUs (AMD EPYC)."]}